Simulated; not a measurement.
{"film": "amorphous GeSe", "guest": "Ag", "charge": "+1", "method": "Plane-wave PAW DFT in our DFT code, at Γ, in fixed periodic cells with one added atom of the guest. Many starts were proposed by a learned potential, and r²SCAN found every structure here, with a cutoff of 330 eV, coarse grids and a held total spin. Energies are single points at those structures, with a free spin and the program's search for lower electronic states, in r²SCAN, r²SCAN+rVV10 and PBEsol at 570 eV, and in HSE06 and DD-PBE0 at 510 eV. (The cutoffs are smooth, and the program's warnings quote their upper ends, 10% higher.) Another method may prefer another site, spin or path than r²SCAN's. DD-PBE0 is PBE0 with 1/ε∞ of exact exchange, here 0.11. A full shell with a wide gap was tested for a magnetic state only in r²SCAN. There is no spin–orbit coupling, and no thermal or zero-point term. A cell's highest filled and lowest empty Kohn–Sham levels are given where they lie at the guest, shifted for its images, which can put them outside the gap.", "cells": "The film is modelled by 6 periodic cells, with no surface, which were chosen from 10 for a low energy and a wide gap. First a learned NEP potential quenched them from the melt at a median rate of about 0.5 K/ps under 0.3 GPa, and the learned PET-MAD-S 1.6 annealed those. r²SCAN, in an earlier build of our DFT code, then aged each by keeping whichever of over 100 local disturbances lowered it, and r²SCAN+rVV10 relaxed it to zero stress. This record uses 2 of them.", "check_against_measurements": "This film and charge haven't been checked. In the method's main check, which it missed, singly charged ions' barriers in SiO₂ and As₂Se₃ were about a quarter too low. Six looser comparisons were from 56% too low to 31% too high, and four disputed or doubtful measurements were missed by factors of 2 to 9.", "known_errors": "Cells' barriers scatter by a median 21% of their mean. A missed chain leaves a barrier too high, and a missed site too low. Searched twice as hard from another seed, 11 barriers under 2.8 eV moved by a mean of 7% (37% at worst). Higher ones are usually too high: 11 moved by a mean of 12% (39% at worst), mostly downwards. The RPA, at r²SCAN's structures, differed from 113 full shells' barriers by a mean of 4%, and VASP's r²SCAN from 14 barriers by 1%. In cells four times as large, 9 barriers at charge +1 moved by a mean of 1.4%, and 3 other saddles weren't found again. Real films have rarer and deeper traps, and other defects, than a few small cells do.", "film_alone": {"atoms_in_a_cell": {"Ge": 52, "Se": 52}, "density_g_per_cm3": 4.72, "r²SCAN_permittivity_at_Γ_as_a_median_of_three_cells": {"static": 15.19, "optical": 8.98}, "gap_at_Γ_eV": {"r²SCAN": 0.98, "r²SCAN+rVV10": 0.97, "PBEsol": 0.78, "HSE06": 1.33, "DD-PBE0": 1.3}}, "definitions": "A cell's barrier is the highest top on the lowest chain of hops found that takes the guest from its lowest site to a site at least 10 Å away, and counts from the lowest site. The search, in r²SCAN, pulled the guest from the low sites in many directions, ran elastic bands between some of them, converged the saddles that mattered, and relaxed to both sides of each. The other methods were run only at the first site and r²SCAN's one or two highest tops, so they can miss their own highest. It's that atom's own barrier, with no field and no other defect. The charge is the whole cell's, and the barrier has no correction for its images. The film's strain energy is that of its atoms as they stand, with the guest taken away, over the untouched film. Its lasting change compares the last site with the first, each emptied and relaxed. Two of the film's atoms count as bonded up to 0.33 Å over their covalent radii's sum, unless both are Si, Ge, B or P and they share two or more N, O or C neighbours. A bond is listed as broken or made only if their distance also changes by over 0.5 Å, and a metal's contacts with metals, Si or Ge aren't listed.", "this_charge's_mean_energy_over_the_stablest_at_mid-gap_eV": {"r²SCAN": 0.06, "HSE06": 0.0}, "mean_barrier_eV": {"r²SCAN": 0.55, "r²SCAN+rVV10": 0.55, "PBEsol": 0.53, "HSE06": 0.61, "DD-PBE0": 0.58}, "methods_spread_percent_of_r²SCAN's": 15, "methods_agree_on_the_cells'_order": true, "rates": {"about": "log₁₀ of the rate a second of such a move, from each method's mean barrier, with an assumed prefactor of 10¹³ a second, no field, and the film and the charge unchanged. An error of 0.2 eV is 1.5 powers of ten at 400 °C.", "100 °C": {"r²SCAN": 5.6, "r²SCAN+rVV10": 5.6, "PBEsol": 5.8, "HSE06": 4.8, "DD-PBE0": 5.2, "r²SCAN's_slowest_and_fastest_cells": [5.1, 6.1]}, "400 °C": {"r²SCAN": 8.9, "r²SCAN+rVV10": 8.9, "PBEsol": 9.0, "HSE06": 8.4, "DD-PBE0": 8.7, "r²SCAN's_slowest_and_fastest_cells": [8.6, 9.2]}}, "by_cell": {"cell 1": {"search": "150 pulls and 9 bands met 35 sites and 9 converged saddles, in 4,842 force calls, of which the last 3,621 gained little or nothing.", "barrier_eV": {"r²SCAN": 0.51, "r²SCAN+rVV10": 0.51, "PBEsol": 0.54, "HSE06": 0.53, "DD-PBE0": 0.54}, "r²SCAN": {"lowest_site": {"film's_bonds_changed": "none", "neighbours_Å": "Ge 2.55, Se 2.60, Se 2.66, Se 2.67", "guest's_Bader_charge_e": 0.28, "cell's_moment_μB": 0, "film's_strain_energy_eV": 0.38, "atoms_within_3.6_Å_of_the_guest_xyz": "Ge 0.40 -2.52 0.11; Se 1.26 0.79 -2.13; Se 0.27 -0.21 2.64; Se -2.66 0.26 0.09"}, "highest_top": {"distance_from_the_lowest_site_Å": 8.8, "film's_bonds_changed_since_then": "none", "neighbours_Å": "Ge 2.49, Se 2.59, Ge 2.72, Se 3.21", "guest's_Bader_charge_e": 0.25, "cell's_moment_μB": 0, "film's_strain_energy_eV": 0.37, "atoms_within_3.6_Å_of_the_guest_xyz": "Ge 0.92 -2.31 0.16; Se 0.54 1.75 -1.83; Ge 0.16 1.97 1.87; Se -3.05 -0.46 0.88; Se -0.36 -1.44 3.01; Ge -2.35 1.68 1.82; Se 3.47 0.75 0.05"}, "hops": [{"top_eV": 0.47, "neighbours_at_the_top_Å": "Se 2.57, Se 2.68, Ge 2.71, Se 2.95, Ge 3.10", "next_site_eV": 0.23, "neighbours_there_Å": "Ge 2.54, Se 2.70, Se 2.75, Se 2.83, Se 2.92", "guest_moves_Å": 6.2, "film's_largest_move_Å": 0.5, "lesser_sites_passed": 3}, {"top_eV": 0.48, "neighbours_at_the_top_Å": "Se 2.60, Se 2.62, Ge 2.76, Ge 3.23, Ge 3.25", "next_site_eV": 0.37, "neighbours_there_Å": "Ge 2.61, Se 2.69, Se 2.86, Ge 3.02, Se 3.07", "guest_moves_Å": 2.5, "film's_largest_move_Å": 0.2}, {"top_eV": 0.51, "neighbours_at_the_top_Å": "Ge 2.47, Se 2.55, Ge 2.99, Se 3.18", "next_site_eV": 0.33, "neighbours_there_Å": "Ge 2.51, Ge 2.54, Se 2.62, Se 2.78", "guest_moves_Å": 2.8, "film's_largest_move_Å": 0.4, "lesser_sites_passed": 1}, {"top_eV": 0.51, "neighbours_at_the_top_Å": "Ge 2.49, Se 2.59, Ge 2.72, Se 3.21", "next_site_eV": 0.24, "neighbours_there_Å": "Se 2.70, Se 2.75, Se 2.83, Se 3.07, Se 3.17, Ge 3.23", "guest_moves_Å": 3.7, "film's_largest_move_Å": 0.7, "lesser_sites_passed": 1}], "film's_bonds_changed_at_the_end": {"broken": {"Ge–Se": 1}}, "lasting_change_in_the_film_eV": 0.0}}, "cell 2": {"search": "166 pulls and 13 bands met 70 sites and 28 converged saddles, in 7,752 force calls, of which the last 3,863 gained little or nothing.", "barrier_eV": {"r²SCAN": 0.59, "r²SCAN+rVV10": 0.58, "PBEsol": 0.52, "HSE06": 0.68, "DD-PBE0": 0.63}, "r²SCAN": {"lowest_site": {"film's_bonds_changed": "none", "neighbours_Å": "Se 2.60, Se 2.75, Se 2.80, Se 2.83, Se 3.20", "guest's_Bader_charge_e": 0.38, "cell's_moment_μB": 0, "film's_strain_energy_eV": 0.14, "atoms_within_3.6_Å_of_the_guest_xyz": "Se 2.47 0.65 -0.51; Se -2.57 0.13 0.98; Se -1.35 0.37 -2.43; Se -0.39 -2.77 -0.43; Se 0.05 -1.12 3.00; Ge -0.67 3.43 0.07"}, "highest_top": {"distance_from_the_lowest_site_Å": 8.2, "film's_bonds_changed_since_then": "none", "neighbours_Å": "Se 2.61, Ge 2.63, Se 2.64, Se 2.82, Ge 2.87", "guest's_Bader_charge_e": 0.33, "cell's_moment_μB": 0, "film's_strain_energy_eV": 0.33, "atoms_within_3.6_Å_of_the_guest_xyz": "Se -0.41 -0.54 -2.52; Ge 1.69 1.20 1.63; Se -1.87 0.11 1.86; Se 2.66 -0.96 -0.02; Ge -1.52 -2.21 -1.02; Se -1.56 3.07 -0.63; Ge -1.91 2.46 1.59"}, "hops": [{"top_eV": 0.42, "neighbours_at_the_top_Å": "Ge 2.46, Se 2.50, Se 2.74", "next_site_eV": 0.23, "neighbours_there_Å": "Se 2.59, Se 2.61, Ge 2.63, Se 2.81", "guest_moves_Å": 3.2, "film's_largest_move_Å": 0.4}, {"top_eV": 0.47, "neighbours_at_the_top_Å": "Se 2.59, Se 2.62, Se 2.69, Ge 2.90, Se 3.03", "next_site_eV": 0.14, "neighbours_there_Å": "Ge 2.61, Ge 2.79, Se 2.80, Se 2.83, Se 2.95, Se 3.03", "guest_moves_Å": 3.8, "film's_largest_move_Å": 0.3, "lesser_sites_passed": 1}, {"top_eV": 0.59, "neighbours_at_the_top_Å": "Se 2.61, Ge 2.63, Se 2.64, Se 2.82, Ge 2.87", "next_site_eV": 0.22, "neighbours_there_Å": "Ge 2.48, Se 2.54, Se 2.75, Se 2.75", "guest_moves_Å": 4.8, "film's_largest_move_Å": 0.6, "lesser_sites_passed": 1}], "film's_bonds_changed_at_the_end": {"broken": {"Ge–Se": 1}, "made": {"Ge–Se": 1}}, "lasting_change_in_the_film_eV": 0.0}}}, "run_times": ["further relaxations at one charge, in r²SCAN at the searches' cutoff, in our DFT code, 2 runs (105 atoms): 81 to 96 s each on one H100.", "a stretch of the search for hops, in r²SCAN at the searches' cutoff, in our DFT code, 2 runs (105 atoms): 669 to 998 s each on one H100.", "single points in r²SCAN, with the search for lower states, in our DFT code, 5 runs (104 to 105 atoms): 483 to 1,880 s each on 8 vCPUs (AMD EPYC 9755).", "single points in r²SCAN, then r²SCAN+rVV10, then PBEsol, with the search for lower states, in our DFT code, 6 runs (105 atoms): 542 to 812 s each on 8 vCPUs (AMD EPYC 9755).", "single points in HSE06, then DD-PBE0, with the search for lower states, in our DFT code, 6 runs (105 atoms): 47 to 61 s each on one H100.", "relaxations of the film with the guest taken out, in r²SCAN at the searches' cutoff, in our DFT code, 2 runs (104 atoms): 439 to 556 s each on 4 vCPUs (AMD EPYC 9755).", "bands that could complete a lower chain, in r²SCAN at the searches' cutoff, in our DFT code (105 atoms): 34 s on one H100."]}